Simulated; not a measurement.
{"formula": "C", "crystal": "diamond", "space_group": "Fd-3m", "property": "how much a point defect lowers the lattice thermal conductivity", "of": {"defect": "F on C's site", "site": "8a (0.125, 0.125, 0.125)", "charge": 1, "unpaired_electrons": 0, "guest's_distance_from_that_site_in_r²SCAN_Å": 0.32, "masses_amu": {"F": 19.0, "C": 12.0}, "1e20_per_cm3_as_percent_of_the_atoms": 0.056}, "series": ["Defects on C's site in diamond, at a charge of +1, as scatterers of heat", "F on C's site in diamond, at each charge, as a scatterer of heat", "F on C's site in different crystals, at a charge of +1, as a scatterer of heat"], "method": {"programs": "VASP 6.6.1 for the forces, phono3py 4.13 for three-phonon scattering and the Boltzmann equation, FourPhonon 1.3 for four-phonon scattering, and our own scripts for the sum over the three lowest branches, isotope scattering (by Tamura's formula), relaxations, force constants and T-matrix", "steps": ["The defect's spin and starting structure were taken from a separate search of ours in VASP, among several structures.", "It was relaxed in r²SCAN in supercells of 64 and 216 sites, and from r²SCAN's structure in HSE06 and in PBEsol in 64, each at that method's own lattice constants, in a uniform background charge. Since one k-point can distort a defect in the small supercell, r²SCAN relaxed it there with 4 symmetric ones, and the force that one alone then leaves was taken out of the other two methods' relaxations. Its distances and stretching constants are given for the large supercell in r²SCAN, and for the small one in the other two.", "In each of those, force constants were calculated for the guest and its first neighbours, and for any far-moved or spin-bearing atoms and their neighbours, by moves of ±0.02 Å, with symmetry used for equivalent atoms. In r²SCAN's small supercell that was done for the nearest 17 atoms, out to about the second neighbours, and every method takes the outer ones' part from there. HSE06 and PBEsol take the change from the small supercell to the large one from r²SCAN. Further out, to about 7 Å, the change in the force constants comes from the defect's strain and the pure crystal's third-order constants.", "Each phonon's rate of scattering is the T-matrix's, which holds to all orders for one defect in an endless crystal (after Mingo and others, 2010). It's averaged over the defect's orientations, multiplied by the concentration, and added to the phonon's other rates. A rate that is given for a frequency is a weighted mean over the phonons within about 12% of it, each scaled to it as the fourth power (or within about 20% and as the square, for the pure crystal's). So near a sharp resonance it can be far from the rate at that very frequency. Mass and bonds interfere, so their separate parts don't add up to the whole. A resonance here is a frequency at which one scattering channel's phase shift rises through an odd multiple of π/2, where that channel scatters as strongly as it can. It may be sharp or very broad, and is counted only if the shift goes on by at least 0.1π before it falls back. The shifts are found with the crystal's spectrum smoothed over about 0.2% of its highest frequency, so a resonance that needs a sharper feature of that spectrum, such as a flat band's edge, isn't counted. In 200 tests on coarser grids of frequencies and wavevectors, 96% gave the same result within 3%. In the others the lowest resonance moved by up to 60%, or was found on only one grid.", "The pure crystal was relaxed in each method, at 0 K and with no thermal expansion. HSE06's was relaxed in r²SCAN with the hybrid's change in the forces and stress added, as found in a supercell of 64 atoms.", "Its harmonic force constants come from moving each atom by ±0.02 Å, in r²SCAN in a supercell of 216 atoms. HSE06's and PBEsol's are those, plus the method's own difference from r²SCAN in 64 atoms. Each supercell has one k-point, away from Γ, and a cutoff of 420 eV.", "Its third- and fourth-order constants were fitted to the forces in small, randomly shaken supercells, in r²SCAN and in PBEsol. HSE06 has no fit of its own. It takes r²SCAN's, with the third order multiplied by 1.06, the ratio of the two methods' cubic forces in one shaken supercell.", "The conductivity is the lattice's alone, with three-phonon, four-phonon and natural isotope scattering, and is a mean over directions unless one is named. Relaxation times were summed over a mesh of 29,791 wavevectors, except in the three lowest branches, which our own script summed over 6,000 distinct ones that crowd towards Γ. There the three- and four-phonon rates are interpolated, with the three-phonon ones near Γ calculated on meshes two and four times as fine. For longer waves than were calculated, both are taken to fall as the square of the frequency. What the full solution of the Boltzmann equation adds to the relaxation times' result was taken from a mesh of 9,261 wavevectors, and the tunnelling between branches was added."], "known_error": "This method missed our pass mark against measurements at 300 K. For 11 impurities that give few free carriers, r²SCAN's added thermal resistivity is typically off by a factor of 1.6, either way, where the mark was 1.5. The worst three are off by 2.5 to 3, and the conductivity itself typically by 22%. Of 21 pairs of their samples that differ clearly, 15 are in the right order. A twelfth impurity gave no result. It's much worse for dopants that give free carriers. For five in Si, 3C-SiC and GaN, the measured added resistivity is typically four times r²SCAN's, and can be far more, probably because the carriers' own scattering is left out. So these values aren't those of a crystal with that many free carriers. The change in the force constants is cut off beyond the nearest atoms, in every method alike. Against r²SCAN's own forces for a frozen sound wave, on ten dopants, that put the bonds' part of the scattering off by about 10% in the middle of the acoustic band, and by a typical factor of 1.5 (2.7 at worst) at the lowest frequencies tested, either way. Against published calculations of 12 defects, r²SCAN's added resistivity is within 40% for nine. For three shallow dopants it's about two to four times smaller than theirs, which we haven't explained."}, "results": {"r²SCAN": {"mean_conductivity_at_300_K_without_free_carriers_W_per_m_K": {"pure": 2250, "1e17 per cm³": 2230, "1e18 per cm³": 2110, "1e19 per cm³": 1520, "1e20 per cm³": 602, "1e21 per cm³": 207}, "defects_per_cm3_that_lower_it_by": {"a tenth": 1.8e+18, "half": 2.5e+19}, "with_1e20_defects_per_cm3": {"fall_at_300_K_percent": 73, "added_thermal_resistivity_at_300_K_m_K_per_kW": 1.2, "conductivity_at_300_K_with_part_of_the_scattering_W_per_m_K": {"the change of mass alone": 1530, "the change of the bonds alone": 609}, "other_conductivities_W_per_m_K": {"at 200 K": {"pure": 4770, "with_defects": 1110}, "at 400 K": {"pure": 1540, "with_defects": 505}, "at 600 K": {"pure": 964, "with_defects": 431}, "with boundaries that limit free paths to 20 nm, at 300 K": {"pure": 77.9, "with_defects": 63.2}, "with boundaries that limit free paths to 100 nm, at 300 K": {"pure": 314, "with_defects": 170}, "with boundaries that limit free paths to 1000 nm, at 300 K": {"pure": 1220, "with_defects": 331}}, "below_which_half_of_the_heat_is_carried_by_relaxation_times_at_300_K": {"frequency_THz": {"pure": 14}, "free_path_nm": {"pure": 500}}, "mean_scattering_rates_of_phonons_at_300_K_per_ns": {"4 THz": {"by_the_defects": 0.69, "by_their_mass_alone": 0.015, "by_their_bonds_alone": 0.6, "in_the_pure_crystal": 4.3}, "6 THz": {"by_the_defects": 6.1, "by_their_mass_alone": 0.082, "by_their_bonds_alone": 4.1, "in_the_pure_crystal": 8.7}, "8 THz": {"by_the_defects": 120, "by_their_mass_alone": 0.3, "by_their_bonds_alone": 24, "in_the_pure_crystal": 13}, "12 THz": {"by_the_defects": 71, "by_their_mass_alone": 2.3, "by_their_bonds_alone": 260, "in_the_pure_crystal": 19}, "16 THz": {"by_the_defects": 100, "by_their_mass_alone": 16, "by_their_bonds_alone": 110, "in_the_pure_crystal": 21}, "24 THz": {"by_the_defects": 100, "by_their_mass_alone": 26, "by_their_bonds_alone": 110, "in_the_pure_crystal": 40}}}, "lowest_resonance": {"frequency_THz": 9.0}, "the_guest's_neighbours": [{"to": "1 C", "distance_Å": 1.46, "stretching_constant_eV_per_Å2": 3.9}, {"to": "3 C", "distance_Å": 1.95, "stretching_constant_eV_per_Å2": 2.4}], "C's_neighbours_in_the_pure_crystal": [{"to": "4 C", "stretching_constant_eV_per_Å2": 13.8}], "principal_stiffnesses_against_moving_that_atom_alone_eV_per_Å2": {"F": [9.5, 9.5, 13.2], "C in the pure crystal": [46.2, 46.2, 46.2]}}, "HSE06": {"mean_conductivity_at_300_K_without_free_carriers_W_per_m_K": {"pure": 2510, "1e17 per cm³": 2490, "1e18 per cm³": 2330, "1e19 per cm³": 1610, "1e20 per cm³": 626, "1e21 per cm³": 214}, "defects_per_cm3_that_lower_it_by": {"a tenth": 1.5e+18, "half": 2.1e+19}, "with_1e20_defects_per_cm3": {"fall_at_300_K_percent": 75, "added_thermal_resistivity_at_300_K_m_K_per_kW": 1.2, "conductivity_at_300_K_with_part_of_the_scattering_W_per_m_K": {"the change of mass alone": 1730, "the change of the bonds alone": 643}, "other_conductivities_W_per_m_K": {"at 200 K": {"pure": 5440, "with_defects": 1160}, "at 400 K": {"pure": 1700, "with_defects": 523}, "at 600 K": {"pure": 1060, "with_defects": 453}, "with boundaries that limit free paths to 20 nm, at 300 K": {"pure": 79.3, "with_defects": 63.8}, "with boundaries that limit free paths to 100 nm, at 300 K": {"pure": 323, "with_defects": 169}, "with boundaries that limit free paths to 1000 nm, at 300 K": {"pure": 1300, "with_defects": 321}}, "below_which_half_of_the_heat_is_carried_by_relaxation_times_at_300_K": {"frequency_THz": {"pure": 14}, "free_path_nm": {"pure": 580}}, "mean_scattering_rates_of_phonons_at_300_K_per_ns": {"4 THz": {"by_the_defects": 0.8, "by_their_mass_alone": 0.014, "by_their_bonds_alone": 0.69, "in_the_pure_crystal": 3.3}, "6 THz": {"by_the_defects": 7.3, "by_their_mass_alone": 0.078, "by_their_bonds_alone": 4.8, "in_the_pure_crystal": 6.9}, "8 THz": {"by_the_defects": 200, "by_their_mass_alone": 0.28, "by_their_bonds_alone": 29, "in_the_pure_crystal": 11}, "12 THz": {"by_the_defects": 100, "by_their_mass_alone": 2.2, "by_their_bonds_alone": 230, "in_the_pure_crystal": 17}, "16 THz": {"by_the_defects": 110, "by_their_mass_alone": 15, "by_their_bonds_alone": 120, "in_the_pure_crystal": 19}, "24 THz": {"by_the_defects": 110, "by_their_mass_alone": 25, "by_their_bonds_alone": 120, "in_the_pure_crystal": 38}}}, "lowest_resonance": {"frequency_THz": 8.6}, "the_guest's_neighbours": [{"to": "1 C"}, {"to": "3 C", "stretching_constant_eV_per_Å2": 2.0}], "C's_neighbours_in_the_pure_crystal": [{"to": "4 C", "distance_Å": 1.53, "stretching_constant_eV_per_Å2": 15.6}], "principal_stiffnesses_against_moving_that_atom_alone_eV_per_Å2": {"F": [9.4, 9.4, 18.6], "C in the pure crystal": [48.9, 48.9, 48.9]}}, "PBEsol": {"mean_conductivity_at_300_K_without_free_carriers_W_per_m_K": {"pure": 2220, "1e17 per cm³": 2210, "1e18 per cm³": 2090, "1e19 per cm³": 1550, "1e20 per cm³": 620, "1e21 per cm³": 207}, "defects_per_cm3_that_lower_it_by": {"a tenth": 2e+18, "half": 2.8e+19}, "with_1e20_defects_per_cm3": {"fall_at_300_K_percent": 72, "added_thermal_resistivity_at_300_K_m_K_per_kW": 1.2, "conductivity_at_300_K_with_part_of_the_scattering_W_per_m_K": {"the change of mass alone": 1540, "the change of the bonds alone": 637}, "other_conductivities_W_per_m_K": {"at 200 K": {"pure": 4770, "with_defects": 1110}, "at 400 K": {"pure": 1510, "with_defects": 525}, "at 600 K": {"pure": 934, "with_defects": 444}, "with boundaries that limit free paths to 20 nm, at 300 K": {"pure": 79.5, "with_defects": 65.5}, "with boundaries that limit free paths to 100 nm, at 300 K": {"pure": 319, "with_defects": 180}, "with boundaries that limit free paths to 1000 nm, at 300 K": {"pure": 1210, "with_defects": 352}}, "below_which_half_of_the_heat_is_carried_by_relaxation_times_at_300_K": {"frequency_THz": {"pure": 14}, "free_path_nm": {"pure": 490}}, "mean_scattering_rates_of_phonons_at_300_K_per_ns": {"4 THz": {"by_the_defects": 0.73, "by_their_mass_alone": 0.016, "by_their_bonds_alone": 0.58, "in_the_pure_crystal": 4.1}, "6 THz": {"by_the_defects": 70, "by_their_mass_alone": 0.088, "by_their_bonds_alone": 5.1, "in_the_pure_crystal": 8.2}, "8 THz": {"by_the_defects": 87, "by_their_mass_alone": 0.32, "by_their_bonds_alone": 180, "in_the_pure_crystal": 13}, "12 THz": {"by_the_defects": 42, "by_their_mass_alone": 2.6, "by_their_bonds_alone": 130, "in_the_pure_crystal": 19}, "16 THz": {"by_the_defects": 110, "by_their_mass_alone": 17, "by_their_bonds_alone": 110, "in_the_pure_crystal": 22}, "24 THz": {"by_the_defects": 93, "by_their_mass_alone": 24, "by_their_bonds_alone": 95, "in_the_pure_crystal": 42}}}, "lowest_resonance": {"frequency_THz": 6.5}, "the_guest's_neighbours": [{"to": "1 C", "stretching_constant_eV_per_Å2": -3.0}, {"to": "3 C", "stretching_constant_eV_per_Å2": 0.8}], "C's_neighbours_in_the_pure_crystal": [{"to": "4 C", "stretching_constant_eV_per_Å2": 14.2}], "principal_stiffnesses_against_moving_that_atom_alone_eV_per_Å2": {"F": [5.7, 8.3, 8.3], "C in the pure crystal": [45.1, 45.1, 45.1]}}}, "structure": {"host": {"cell_in_Å": {"r²SCAN": {"a": 3.561}, "HSE06": {"a": 3.543}, "PBEsol": {"a": 3.555}}, "sites_in_r²SCAN": [["C", "8a", 0.125, 0.125, 0.125]], "origin_choice": 2, "starting_structure": "a measured one from the Crystallography Open Database"}, "the_guest's_place_in_r²SCAN_as_fractions_of_the_cell": [0.176, 0.074, 0.176], "nearby_atoms_in_r²SCAN_in_Å_from_the_guest_with_x_along_a_and_y_in_the_plane_of_a_and_b": [["F", 0.0, 0.0, 0.0], ["C", 0.84, -0.84, 0.84], ["C", 0.85, 1.24, -1.24], ["C", -1.24, 1.24, 0.86], ["C", -1.24, -0.85, -1.24], ["C", -0.17, -1.63, 1.63], ["C", 1.63, -1.63, -0.17], ["C", 1.63, 0.17, 1.63], ["C", -0.19, 1.97, 1.6], ["C", -0.19, -1.6, -1.97], ["C", -1.97, -1.6, -0.19], ["C", -1.97, 0.19, 1.6], ["C", 1.6, 1.97, -0.19], ["C", 1.6, 0.19, -1.97]]}, "notes": {"on all the methods": ["These values are for this defect alone, spread at random, with no clusters or precipitates. The higher concentrations may be far more than the crystal can dissolve.", "A charged defect comes with free carriers or with other defects that balance its charge, and their own scattering is left out, as is any heat that carriers conduct. For a shallow dopant, the free carriers can scatter more than the dopant does.", "Spin–orbit coupling is left out.", "In r²SCAN, the added resistivity at 1e20 per cm³ changes by 0.93% without the finest mesh of wavevectors, by relaxation times, and by 3.2% if the second neighbours' own force constants come from the strain alone.", "In the small supercell, one k-point leaves a force of up to 0.43 eV/Å in r²SCAN on the structure that was relaxed with several. So the defect feels its periodic images strongly there, and the other methods' differences from r²SCAN are less sure.", "The pure crystal's own force constants and scattering rates were calculated once beforehand, in 65 core-hours, which the runs below leave out.", "VASP prints its BRMIX warning once in a charged cell's first, rough run, since that starts from neutral atoms' density. That one is harmless."], "on r²SCAN": ["Left free, it lost some of the symmetry of r²SCAN's structure in the small supercell, but gained only 1 meV by that. The single k-point lacks that symmetry too and is the likely cause, so it was relaxed again with the symmetry held, and that is the structure used."]}, "run_times": ["r²SCAN relaxation in VASP (64 atoms): 126 s on 32 vCPUs (Intel Xeon).", "r²SCAN relaxation in VASP, 3 runs (64 to 216 atoms): 31 to 1,001 s each on 16 vCPUs (AMD EPYC).", "r²SCAN force constants in VASP, 3 runs (64 to 216 atoms): 537 to 1,612 s each on 16 vCPUs (AMD EPYC, Intel Xeon).", "the change in the force constants, and the supercell's stability, 4 runs: 2 s each on 4 vCPUs (AMD EPYC).", "the change in the force constants, matched between the supercells, 3 runs: 1 s each on 4 vCPUs (Intel Xeon).", "the T-matrix, and the Boltzmann equation in phono3py, 3 runs: 287 to 344 s each on 16 vCPUs (AMD EPYC, Intel Xeon).", "the scattering's phase shifts, for any resonances, 3 runs: 72 to 112 s each on 16 vCPUs (AMD EPYC, Intel Xeon).", "HSE06 relaxation in VASP (64 atoms): 312 s on 16 vCPUs (AMD EPYC).", "HSE06 force constants in VASP (64 atoms): 950 s on 16 vCPUs (Intel Xeon).", "PBEsol relaxation in VASP (64 atoms): 54 s on 16 vCPUs (AMD EPYC).", "PBEsol force constants in VASP (64 atoms): 144 s on 16 vCPUs (Intel Xeon)."]}